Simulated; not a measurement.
{"formula": "Mn2Au3Zn", "space_group": "Cmmm", "property": "magnetic ground state among collinear orders", "method": {"name": "r²SCAN", "program": "dft", "known_error": "On metals of V to Ni other than oxides and halides in our tests, it told rightly whether a magnet has a net moment or is an antiferromagnet in 82 of 96, made strong magnets' net moments 14% too large on average, and gave moments to 13 of 22 that have no magnetic order. Its competing phases and elements may have used any of our builds. Put on one zero, their energies agreed within 0.13 meV per atom in nine of ten, but about one magnetic run in fifty ended in another state."}, "notes": ["The moments are spins alone, and a site's is that within a sphere whose radius is about 0.4 of its atom's shortest bond.", "A label such as Mn1 counts that element's sites, in the structure's order.", "The values with spin–orbit coupling rest on a further run, with no atom moved and the spins started along c. All the others leave it out.", "Moments that are too large can reverse the polarisation's sign, as they do in iron.", "In our tests r²SCAN made most magnetic metals' net moments too large, a few by over half. A weak moment can be several times too large, and even a large one may not be real.", "r²SCAN's large moments on Mn made several metals' volumes over 5% too large in our tests."], "caution": "Some of these results are doubtful; see the notes after them.", "values": {"magnetic_order": "ferrimagnetic", "kind_of_order_is_decided_in_this_method": true, "net_moment_μB_per_formula_unit": 4.47, "magnetisation_T": 0.54, "site_moments_μB": {"Mn1": 4.23, "Mn2": -4.15, "Mn3": 4.21, "Au2": 0.04}, "spin_polarisation_at_fermi_level_percent": -12, "with_spin_orbit": {"sizes_of_spin_moments_μB": {"Mn": 4.19}, "net_spin_moment_μB_per_formula_unit": 4.46}, "without_it_on_the_same_k_points": {"sizes_of_spin_moments_μB": {"Mn": {"from": 4.14, "to": 4.24}}, "net_spin_moment_μB_per_formula_unit": 4.48}, "list_of_orders": [{"order": "the ground state's order (spins opposed in none of the Mn1–Mn3 pairs at 3.16 Å, none at 3.18 Å and all of the Mn1–Mn2 pairs at 3.19 Å)", "energy_meV_per_magnetic_atom": -71}, {"order": "spins opposed in none of the Mn1–Mn3 pairs at 3.16 Å, all at 3.18 Å and none of the Mn1–Mn2 pairs at 3.19 Å", "energy_meV_per_magnetic_atom": -54}, {"order": "spins opposed in all of the Mn1–Mn3 pairs at 3.16 Å, none at 3.18 Å and none of the Mn1–Mn2 pairs at 3.19 Å", "energy_meV_per_magnetic_atom": -54}, {"order": "parallel spins", "energy_meV_per_magnetic_atom": 0}]}, "structure": {"cell": {"a": 4.574, "b": 13.73, "c": 6.193}, "sites": [["Mn", "2a", 0, 0, 0], ["Mn", "2d", 0, 0, 0.5], ["Mn", "4i", 0, 0.3349, 0], ["Au", "4l", 0, 0.5, 0.2517], ["Au", "8n", 0, 0.1696, 0.2546], ["Zn", "4j", 0, 0.3374, 0.5]], "relaxed_in": "r²SCAN", "starting_structure": "a calculated one from the Alexandria database"}, "ground_state": {"method": "r²SCAN", "program": "dft", "energy_above_hull_meV_per_atom": 6}, "notes_on_the_results": {"notes": ["By their coarse meshes of k-points, the list's energies can be several meV off.", "The polarisation is averaged over about 0.1 eV, and is negative since it favours the minority spin.", "The crystal's relaxation began in space group P2/m with 12 atoms in the primitive cell, and ended within 0.03 Å of the higher symmetry of space group Cmmm.", "Spins are opposed in all of the Mn1–Mn2 pairs at 3.10 Å and in none of the Mn1–Mn3 pairs at 3.22 Å.", "This is the lowest state found from 26 collinear starts. The list's distances and energies, per Mn, are from rougher runs with fewer k-points, on the structure relaxed from parallel spins. With the two compared states relaxed and with the full k-points, this state lies 77 meV per Mn below parallel spins. The list leaves out further states, from −27 up.", "By our own fit to the orders' energies, the couplings compete. So a non-collinear order, which this search leaves out, may be lower."]}}